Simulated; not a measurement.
{"material": "amorphous Zr₇₁Si₁₅Ti₁₄ oxide", "family": "amorphous high-κ oxides", "design": {"base": "Zr", "second": "Si", "second_percent": 15, "third": "Ti", "third_percent": 14, "fourth": null, "fourth_percent": 0, "nitrogen": 0}, "nominal_atomic_percent": {"O": 66.67, "Si": 5.0, "Ti": 4.67, "Zr": 23.67}, "method": "One cell of this glass, which learned potentials quenched from the melt and DFT then relaxed. One cell's values scatter about the glass's. Springs kept the hot anions from pairing. So fast a quench leaves more disorder than a real glass has, and the composition may really crystallise or unmix. VASP then calculated the cells in r²SCAN+rVV10 at one k-point, without spin. A cell counts as relaxed if no force is over 0.15 eV/Å. A learned potential proposes how the ions follow a strain or a field, and directions in which it slides are pinned. That can leave one cell's modulus a fifth too high. The moduli are Voigt's averages, an upper bound. Neighbours are counted within 1.32 times the cation's usual distance to its three nearest anions, and their means are over the cations. The mean bond length averages each kind of bond's median. The formation energy is from the elements' crystals and molecules, whose runs had their own cutoff and k-meshes, with no correction. The electrons' responses are plain r²SCAN's. The spectrum is of independent electrons on a finer mesh, with the empty bands raised by HSE06's shift. Tauc's line is fitted where α is 30,000 to 200,000 per cm, and no gap is given where it ends well below the cells' lowest transitions. The index is at 633 nm, from ε∞ in a finite field, with that spectrum's dispersion.", "check_against_measurements": {"summary": "Against measurements on dense films and bulk glasses of oxides and oxynitrides, this method's mean error, and its root-mean-square error in a change, were: density 1% low and 5% (45 cases); Young's modulus 18% low and 21% (29 cases); index 1% high and 3% (34 cases); dielectric constant κ 3% low and 37% (76 cases); Tauc gap 13% low and 23% (31 cases, and 1 with no value). Over amorphous materials of all sorts, they were 1% high and 2% for 50 bond lengths, and 1% high and 13% for 53 coordination numbers. No formation energy or thermal conductivity was compared.", "properties": {"density": {"bar": "met", "least_change_taken_as_resolved": "12%"}, "Young's modulus": {"bar": "missed, with an error in a change of 21% (23% among films), against a bar of 11% and 64% for predicting no change", "least_change_taken_as_resolved": "26%"}, "refractive index": {"bar": "missed, with an error in a change of 4.1% among films, against a bar of 3.5% and 19% for predicting no change", "least_change_taken_as_resolved": "7%"}, "dielectric constant κ": {"bar": "missed, with an error in a change of 37% (45% among films), against a bar of 15% and 90% for predicting no change", "least_change_taken_as_resolved": "57%"}, "Tauc gap": {"bar": "missed, with an error in a change of 23%, against a bar of 9% and 39% for predicting no change", "least_change_taken_as_resolved": "26%"}, "mean bond length": {"bar": "missed, with an error in a change of 2.7% among films, against a bar of 2% and 22% for predicting no change", "least_change_taken_as_resolved": "4%"}, "mean coordination number": {"bar": "missed, with an error in a change of 13% (15% among films), against a bar of 10% and 69% for predicting no change", "least_change_taken_as_resolved": "17%"}}}, "known_limit": "In the comparison with measurements, five of nine films with much La or Zr had a calculated κ of 1.6 to 1.8 times the measured one, though two of LaLuO₃ had a third too little. So a rise in κ that comes from adding either may not be real.", "atoms_in_the_cell": {"O": 68, "Si": 5, "Ti": 5, "Zr": 24}, "density_g_per_cm3": 4.87, "youngs_modulus_gpa": 122.598, "mean_coordination": 5.912, "mean_bond_length_angstrom": 2.062, "formation_energy_ev_per_atom": -3.497, "static_dielectric_constant": 23.488, "refractive_index": 2.143, "tauc_gap_ev": 4.625, "bulk_modulus_gpa": 130.896, "shear_modulus_gpa": 45.613, "electronic_dielectric_constant": 4.427, "hse06_gap_between_levels_at_gamma_ev": 4.483, "failures": [], "structure_from_the_learned_potential": {"cubic_cell_side_angstrom": 10.766, "positions_angstrom": {"O": [[4.439, 8.535, 1.594], [3.04, 3.981, 0.736], [0.236, 7.523, 7.712], [2.801, 7.634, 4.75], [9.711, 4.657, 9.036], [7.915, 0.611, 5.847], [5.002, 2.348, 1.164], [9.647, 2.776, 5.454], [2.445, 0.102, 4.312], [8.27, 7.875, 7.556], [3.545, 7.076, 7.538], [9.189, 10.114, 2.291], [5.714, 1.917, 9.111], [3.855, 3.589, 4.046], [0.512, 3.477, 3.203], [7.056, 3.186, 4.772], [0.022, 1.244, 1.477], [9.334, 7.78, 5.208], [2.603, 2.019, 2.469], [6.892, 3.877, 0.048], [7.045, 5.872, 8.75], [10.311, 7.376, 2.042], [0.751, 6.04, 4.036], [1.305, 10.043, 9.221], [1.794, 2.345, 5.446], [8.3, 10.612, 8.702], [9.025, 7.514, 9.852], [1.626, 9.834, 1.757], [7.431, 5.917, 5.842], [1.636, 9.175, 6.452], [10.04, 5.197, 6.248], [6.699, 0.443, 3.687], [7.795, 6.303, 1.331], [6.617, 8.455, 9.567], [6.024, 4.612, 2.365], [0.245, 1.695, 7.59], [2.638, 7.895, 10.049], [0.728, 2.934, 10.029], [5.263, 3.481, 7.103], [2.015, 5.409, 9.194], [5.889, 0.31, 7.427], [4.603, 1.359, 5.495], [4.758, 4.563, 9.45], [4.829, 9.395, 4.017], [2.224, 7.237, 2.091], [8.006, 3.252, 7.335], [10.432, 0.694, 4.288], [5.39, 6.539, 3.884], [9.713, 9.78, 10.671], [6.934, 0.092, 0.516], [10.134, 10.264, 6.957], [9.018, 2.117, 9.672], [4.064, 0.089, 1.745], [8.211, 2.129, 2.163], [4.57, 5.488, 6.005], [4.459, 9.258, 6.615], [8.803, 4.644, 3.754], [3.103, 2.823, 8.236], [6.693, 8.408, 5.581], [9.734, 3.798, 0.792], [1.759, 4.875, 6.633], [0.96, 5.328, 1.316], [2.794, 0.499, 7.382], [2.697, 1.178, 0.006], [4.235, 10.026, 9.467], [4.622, 6.02, 0.718], [0.708, 9.021, 3.944], [7.092, 8.538, 2.114]], "Si": [[7.965, 7.48, 5.977], [9.944, 3.425, 10.004], [0.822, 6.489, 2.466], [7.622, 7.328, 8.979], [3.618, 1.586, 1.284]], "Ti": [[0.123, 10.537, 2.756], [3.184, 1.894, 4.4], [8.4, 4.301, 5.658], [5.063, 4.107, 0.561], [4.613, 1.823, 7.53]], "Zr": [[2.663, 6.041, 0.264], [8.931, 0.827, 0.648], [5.882, 6.862, 2.007], [0.562, 4.04, 5.048], [3.598, 4.882, 7.733], [8.962, 1.336, 7.446], [1.063, 0.308, 5.967], [2.996, 9.001, 7.986], [2.936, 9.596, 0.25], [0.562, 7.717, 5.404], [6.644, 3.866, 8.785], [6.269, 10.483, 9.321], [5.95, 10.443, 5.526], [5.48, 4.487, 4.483], [0.383, 5.582, 8.002], [4.589, 7.485, 5.638], [5.914, 10.141, 2.222], [1.15, 3.172, 1.416], [1.781, 1.442, 8.907], [10.068, 9.212, 8.687], [8.086, 4.314, 1.939], [2.894, 9.048, 3.325], [8.859, 8.197, 1.093], [8.454, 1.601, 4.133]]}}, "structure_relaxed_by_dft": {"cubic_cell_side_angstrom": 10.764, "positions_angstrom": {"O": [[4.434, 8.532, 1.617], [3.056, 3.964, 0.737], [0.264, 7.541, 7.7], [2.813, 7.63, 4.745], [9.7, 4.667, 9.027], [7.936, 0.589, 5.831], [5.024, 2.337, 1.219], [9.641, 2.769, 5.47], [2.451, 0.103, 4.3], [8.286, 7.857, 7.554], [3.52, 7.079, 7.524], [9.175, 10.122, 2.287], [5.661, 1.913, 9.135], [3.834, 3.604, 4.091], [0.516, 3.457, 3.202], [7.045, 3.172, 4.79], [0.01, 1.242, 1.453], [9.357, 7.772, 5.199], [2.607, 2.018, 2.475], [6.873, 3.867, 0.057], [7.057, 5.844, 8.74], [10.31, 7.37, 2.041], [0.76, 6.029, 4.029], [1.321, 10.054, 9.244], [1.781, 2.333, 5.446], [8.313, 10.605, 8.709], [9.043, 7.487, 9.855], [1.608, 9.838, 1.752], [7.455, 5.914, 5.83], [1.662, 9.188, 6.429], [10.036, 5.192, 6.248], [6.682, 0.464, 3.676], [7.777, 6.304, 1.322], [6.634, 8.425, 9.573], [6.004, 4.612, 2.37], [0.238, 1.703, 7.59], [2.641, 7.895, 10.042], [0.719, 2.948, 10.027], [5.267, 3.47, 7.117], [2.011, 5.406, 9.188], [5.944, 0.351, 7.424], [4.591, 1.347, 5.505], [4.745, 4.566, 9.455], [4.832, 9.398, 4.024], [2.219, 7.251, 2.087], [7.992, 3.242, 7.335], [10.422, 0.701, 4.278], [5.4, 6.544, 3.896], [9.703, 9.765, 10.672], [6.92, 0.081, 0.5], [10.149, 10.269, 6.966], [9.0, 2.132, 9.674], [4.036, 0.076, 1.727], [8.207, 2.125, 2.148], [4.602, 5.497, 6.021], [4.501, 9.264, 6.648], [8.798, 4.602, 3.751], [3.08, 2.845, 8.202], [6.714, 8.412, 5.578], [9.73, 3.82, 0.798], [1.762, 4.896, 6.615], [0.982, 5.317, 1.315], [2.799, 0.5, 7.396], [2.702, 1.209, 10.763], [4.243, 10.016, 9.466], [4.619, 6.015, 0.717], [0.707, 9.033, 3.951], [7.076, 8.544, 2.111]], "Si": [[7.985, 7.48, 5.966], [9.931, 3.441, 10.006], [0.824, 6.482, 2.46], [7.642, 7.297, 8.979], [3.624, 1.592, 1.288]], "Ti": [[0.119, 10.535, 2.748], [3.182, 1.895, 4.406], [8.39, 4.284, 5.682], [5.05, 4.099, 0.584], [4.601, 1.815, 7.533]], "Zr": [[2.667, 6.052, 0.245], [8.906, 0.823, 0.637], [5.863, 6.873, 2.013], [0.558, 4.04, 5.043], [3.591, 4.893, 7.721], [8.957, 1.337, 7.441], [1.051, 0.308, 5.941], [2.996, 8.995, 7.977], [2.895, 9.624, 0.223], [0.592, 7.71, 5.407], [6.621, 3.848, 8.794], [6.268, 10.454, 9.305], [5.967, 10.446, 5.525], [5.485, 4.495, 4.486], [0.375, 5.59, 7.995], [4.602, 7.5, 5.639], [5.899, 10.151, 2.214], [1.148, 3.159, 1.413], [1.772, 1.467, 8.898], [10.071, 9.21, 8.693], [8.074, 4.313, 1.931], [2.904, 9.037, 3.306], [8.841, 8.182, 1.099], [8.44, 1.606, 4.126]]}}, "run_times": ["melt and quench on the learned potential PET-MAD-S 1.6 (with VASP's single points, to correct its pressure), 6 runs (99 to 102 atoms): 4,542 to 6,362 s each on 4 vCPUs (AMD EPYC, Intel Xeon).", "r²SCAN+rVV10 relaxation in VASP, 6 runs (99 to 102 atoms): 411 to 1,096 s each on 16 vCPUs (AMD EPYC, Intel Xeon).", "r²SCAN response to a field in VASP, 4 runs (99 to 102 atoms): 910 to 2,639 s each on 16 vCPUs (AMD EPYC, Intel Xeon).", "r²SCAN+rVV10 force constants in VASP, 4 runs (99 to 102 atoms): 492 to 772 s each on 16 vCPUs (AMD EPYC, Intel Xeon).", "r²SCAN+rVV10 elastic constants in VASP, 5 runs (99 to 102 atoms): 675 to 1,701 s each on 16 vCPUs (AMD EPYC, Intel Xeon).", "HSE06 levels in VASP, 4 runs (99 to 102 atoms): 115 to 286 s each on 16 vCPUs (AMD EPYC, Intel Xeon).", "r²SCAN optical spectrum in VASP, 4 runs (99 to 102 atoms): 629 to 1,255 s each on 16 vCPUs (AMD EPYC, Intel Xeon).", "r²SCAN+rVV10 elastic constants in VASP, with no result: 1,031 s on 16 vCPUs (Intel Xeon)."]}